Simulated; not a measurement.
{"formula": "NH4Ho(SO4)2·H2O", "space_group": "P2_1/c", "property": "orbital make-up of the electronic states", "method": {"name": "r²SCAN, with Löwdin's projections of the states", "program": "our DFT code", "known_error": "In our tests on 61 crystals, our DFT code and VASP agreed within 0.05 eV on a centre and 1 point on a share nine times in ten, but another choice of orbitals often changes a share by 10 to 60% of itself, and typically moves a centre by 0.1 eV, or by 0.3 for an early metal's d and 0.7 for a metal's p."}, "notes": ["Our DFT code projects the states on free atoms' orbitals, made orthogonal by Löwdin's method, and our own script averages over energy, so counts and shares are approximate.", "A shell's centre is the mean energy of the middle 80% of its filled states, over all its element's atoms, and its marks are the means around their 10% and 90% points. Its count includes its share of the bonds, so a formally empty shell has one too.", "What a shell has below the lowest energy that is counted, as in the 2s bands of N, O and F, is left out, so its count can be short.", "Energies are from the valence-band top, and states are counted down to −12 eV. A shell may have gaps between its marks, so its centre is a mean and needn't be a level. Weight in a distant band can pull a mark far out, and the centre too.", "The shares of the highest filled and the lowest empty state are means over any states that are degenerate with them. Those within 0.3 eV can differ, since a flatter band nearby can outweigh that state.", "The d shell of Ho is wide enough to take in part of the neighbours' states, so its weight in the filled states can be too high.", "The remaining notes are on the crystal's structure and ground state.", "Ho is calculated as trivalent, with its 4f electrons held in the core, so their moment and levels are left out. Its PAW file is pslibrary's, regenerated with an added f projector that was set by agreement with VASP.", "The gap in r²SCAN is usually too narrow, but the 4f levels that are left out, above all Pr's and Tb's, can really lie inside a wide gap, and make the real one narrower still."], "caution": "Some of these results are doubtful; see the notes after them.", "structure": {"cell": {"a": 10.159, "b": 8.322, "c": 10.256, "beta": 119.44}, "sites": [["N", "4e", 0.2079, 0.1677, 0.1771], ["H", "4e", 0.1, 0.1722, 0.1607], ["H", "4e", 0.232, 0.0564, 0.1523], ["H", "4e", 0.2173, 0.2485, 0.6097], ["H", "4e", 0.2834, 0.1985, 0.2868], ["H", "4e", 0.3108, 0.5251, 0.4679], ["H", "4e", 0.4374, 0.5609, 0.6283], ["Ho", "4e", 0.2549, 0.6384, 0.0376], ["S", "4e", 0.0589, 0.6365, 0.1832], ["S", "4e", 0.4944, 0.2062, 0.5989], ["O", "4e", 0.0744, 0.7421, 0.5849], ["O", "4e", 0.0795, 0.7132, 0.3219], ["O", "4e", 0.0946, 0.0654, 0.3945], ["O", "4e", 0.1757, 0.5141, 0.2137], ["O", "4e", 0.3329, 0.5869, 0.5569], ["O", "4e", 0.3758, 0.6231, 0.9004], ["O", "4e", 0.4012, 0.0884, 0.626], ["O", "4e", 0.4035, 0.2079, 0.9583], ["O", "4e", 0.4466, 0.6789, 0.2745]], "relaxed_in": "r²SCAN", "starting_structure": "a measured one from the Crystallography Open Database"}, "values": {"filled_shells": {"N 2p": {"electrons_per_atom": 4.2, "centre_eV": -6.72, "lower_mark_eV": -7.1, "upper_mark_eV": -4.8}, "H 1s": {"electrons_per_atom": 0.4, "centre_eV": -6.91, "lower_mark_eV": -7.6, "upper_mark_eV": -5.3}, "Ho 5d": {"electrons_per_atom": 1.2, "centre_eV": -4.1, "lower_mark_eV": -7.9, "upper_mark_eV": -0.9}, "S 3p": {"electrons_per_atom": 1.2, "centre_eV": -5.96, "lower_mark_eV": -6.8, "upper_mark_eV": -4.0}, "O 2p": {"electrons_per_atom": 4.9, "centre_eV": -2.82, "lower_mark_eV": -6.8, "upper_mark_eV": -0.3}}, "shares_within_0.3_eV_of_the_valence_band_top_percent": {"O 2p": 98, "Ho 5d": 1, "the rest": 1}, "shares_within_0.3_eV_of_the_conduction_band_bottom_percent": {"H 1s": 26, "Ho 5d": 14, "O 2p": 4, "S 3p": 1, "the rest": 56}, "shares_of_the_highest_filled_state_percent": {"O 2p": 98, "N 2p": 1, "Ho 5d": 1, "the rest": 1}, "shares_of_the_lowest_empty_state_percent": {"H 1s": 30, "O 2p": 2, "Ho 5d": 1, "the rest": 67}}, "ground_state": {"method": "r²SCAN", "program": "our DFT code", "energy_above_hull_meV_per_atom": 0, "magnetic_order_without_4f_moments": "none"}, "notes_on_the_results": {"notes": ["The rest of the states lies in shells that aren't named, such as most elements' outer s, or in no orbital, as between the atoms. At the conduction-band bottom it is so large that the named shells are a poor description. Most metals' empty p shells aren't projected on, so their neighbours' counts and shares take in part of that weight."]}, "run_times": {"this_property": ["Our DFT code, r²SCAN single point with density of states (76 atoms, 3×3×3 k-mesh, 7×7×7 k-mesh for the density of states): 3.4 min on 16 vCPUs (AMD EPYC)."]}}